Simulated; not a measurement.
{"formula": "Sr2Pd3AlSn4", "space_group": "P-4m2", "property": "Bader charges", "method": {"name": "r²SCAN, with Bader's analysis of the density", "program": "our DFT code", "known_error": "In our tests on over 100 crystals, our DFT code's and VASP's mean charges of an element differed by 0.01 e in the median, and by about 0.3 e at most, in perchlorates, where our DFT code's match a calculation with all the electrons."}, "notes": ["Sites are numbered by element in the order of the structure's list, and are given only where an element's atoms differ by 0.05 e or more.", "A Bader charge is not an oxidation state: in a salt it's usually smaller, and in an alloy it also counts how the atoms share the space.", "Our own script averages the atoms' charges, and gives any maximum of the density on a bond between two like atoms of a non-metal or metalloid to those atoms.", "Electrons between the atoms, as in an electride, count as an atom's unless the density has a maximum there.", "The values leave out spin–orbit coupling."], "structure": {"cell": {"a": 4.519, "c": 11.488}, "sites": [["Sr", "2g", 0, 0.5, 0.2513], ["Pd", "1a", 0, 0, 0], ["Pd", "2g", 0, 0.5, 0.6301], ["Al", "1b", 0.5, 0.5, 0], ["Sn", "1c", 0.5, 0.5, 0.5], ["Sn", "1d", 0, 0, 0.5], ["Sn", "2g", 0, 0.5, 0.8626]], "relaxed_in": "r²SCAN", "starting_structure": "a calculated one from the Alexandria database"}, "values": {"mean_charges_e": {"Sr": 1.41, "Pd": -0.94, "Al": 1.09, "Sn": -0.27}, "charges_of_unlike_sites_e": {"Pd1": -0.81, "Pd2": -1.01, "Sn1": 0.2, "Sn2": 0.2, "Sn3": -0.74}, "mean_basin_volumes_Å3": {"Sr": 19.6, "Pd": 24.6, "Al": 14.0, "Sn": 26.9}}, "ground_state": {"method": "r²SCAN", "program": "our DFT code", "energy_above_hull_meV_per_atom": 89, "magnetic_order": "none"}, "run_times": {"this_property": ["Our DFT code, r²SCAN single point with Bader charges (10 atoms, 384 k-points): 59 s on 4 vCPUs (Intel Xeon)."]}}